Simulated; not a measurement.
{"formula": "MgTi2Rh3", "space_group": "P4/mmm", "property": "plasma frequency and Fermi velocity", "method": {"name": "r²SCAN", "program": "The DFT code and BoltzTraP2 26.3.1", "known_error": "In our tests on 28 metals, its plasma frequencies missed the measured ones by 13% in the median and were mostly too high, most of all in the magnets Fe and FeSn, at 1.7 and 2.6 times the measured."}, "notes": ["BoltzTraP2 interpolated the bands from 216 irreducible k-points. The sums over the Fermi surface are at 300 K, without spin–orbit coupling. The plasma frequency is Drude's, unscreened. All electrons are taken to have one mean free path λ, which isn't calculated. Correlations that make electrons heavier are left out."], "structure": {"cell": {"a": 3.108, "c": 9.207}, "sites": [["Mg", "1a", 0, 0, 0], ["Ti", "2g", 0, 0, 0.3307], ["Rh", "1d", 0.5, 0.5, 0.5], ["Rh", "2h", 0.5, 0.5, 0.1811]], "relaxed_in": "r²SCAN", "starting_structure": "a calculated one from the Open Quantum Materials Database"}, "values": {"plasma_frequency_eV": 3.48, "rms_fermi_velocity_1e5_m_per_s": 3.43, "resistivity_times_mean_free_path_1e-16_ohm_m2": 14.8, "lowest_plasma_frequency_eV": 1.98, "highest_plasma_frequency_eV": 4.03, "resistivity_times_mean_free_path_along_best_axis_1e-16_ohm_m2": 11.0, "resistivity_times_mean_free_path_along_worst_axis_1e-16_ohm_m2": 49.3}, "ground_state": {"method": "r²SCAN", "program": "dft", "energy_above_hull_meV_per_atom": 6, "magnetic_order": "none"}, "notes_on_the_results": {"notes": ["The plasma frequency is 4.03 eV in the ab plane and 1.98 along c, with a root mean square of 3.48. On their own k-mesh, these sums have 0.58 states per eV and atom at the Fermi level.", "The resistivity times λ is 11.0 × 10⁻¹⁶ Ω m² in the ab plane and 49.3 along c, with a harmonic mean of 14.8."]}, "run_times": {"this_property": ["r²SCAN single point with band energies, 3 runs (6 atoms, 486 k-points): from 12 s (bands at 98 k-points) to 21 s (bands at 320 k-points) on 4 vCPUs (AMD EPYC), summing to 48 s.", "BoltzTraP2, band interpolation and Boltzmann transport, 2 runs (6 atoms, 6 bands): 4 s (98 irreducible k-points) and 5 s (216 irreducible k-points) on 4 vCPUs (AMD EPYC).", "Together these used 3.8 vCPU-minutes."]}}